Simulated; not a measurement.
{"formula": "MgCuAu2", "space_group": "P4/mmm", "property": "optical response and colour of a metal", "method": {"name": "r²SCAN", "program": "dft", "known_error": "In our tests on 21 metals, its reflectance near 633 nm missed the measured one by 4 percentage points in the median, but by 19 to 28 in copper, TiN and AuAl₂, and in an earlier test by 38 in VN."}, "notes": ["The spectrum is that of independent particles, without local fields or spin–orbit coupling. The free electrons' damping isn't calculated, but taken as 0.1 eV. The transitions between bands are smeared by 0.1 eV, and their lifetimes, which would smooth peaks and dips, are left out.", "A reflectance is a flat surface's at normal incidence, and the colour is that of its mirror reflection in daylight. They and ε are means over polarisations. The film is free-standing and has that mean ε, and the sunlight is AM1.5G. The sphere is far smaller than the wavelength, and a value for a range is a mean over photon energy.", "r²SCAN puts the filled d bands of Cu and Au too high, so any transitions from them begin too low, in a true metal by some tenths of an eV.", "The lowest plasmon is taken as the first energy at which ε₁ rises through zero with an ε₂ under 2, or under 5 if that zero is sharp."], "values": {"unscreened_plasma_energy_of_free_electrons_eV": 8.04, "least_unscreened_plasma_energy_over_polarisations_eV": 7.89, "polarisation_of_plasmon_and_onset": "none, as they are those of the mean ε", "lowest_plasmon_eV": null, "interband_onset_eV": null, "reflectance_percent": {"450 nm": 69, "550 nm": 69, "633 nm": 77, "650 nm": 80}, "permittivity_at_633_nm": {"ε1": -14, "ε2": 9.2}, "interband_ε2": {"0.5 eV": 108, "0.75 eV": 33, "1 eV": 17, "1.25 eV": 13, "1.5 eV": 11, "2 eV": 8.6, "3 eV": 6.0, "5 eV": 3.4}, "plasmonic_quality_−ε1/ε2_at_633_nm": 1.6, "colour_CIELAB": {"L*": 87, "a*": 3, "b*": 1, "C*": 3}, "sunlight_absorbed_by_an_opaque_piece_percent": 20, "daylight_through_a_10_nm_film_percent": 32, "width_of_hyperbolic_range_eV": 0.0, "absorption_of_a_small_sphere_in_water_um2_per_um3": {"400 to 700 nm": 21, "700 to 1350 nm": 2.0}, "mean_interband_ε2_from_800_to_2500_nm": 28}, "structure": {"cell": {"a": 3.253, "c": 6.009}, "sites": [["Mg", "1a", 0, 0, 0], ["Cu", "1b", 0, 0, 0.5], ["Au", "2h", 0.5, 0.5, 0.2622]], "relaxed_in": "r²SCAN", "starting_structure": "a calculated one from the Alexandria database"}, "ground_state": {"method": "r²SCAN", "program": "dft", "energy_above_hull_meV_per_atom": 25, "magnetic_order": "none"}, "notes_on_the_results": {"notes": ["The free electrons' plasma energy is 8.04 eV (7.9 across c and 8.3 along c). The mean ε₁ first rises through zero at 5.32 eV, but with an ε₂ of 3.7 that is too damped to count as a plasmon. With such a loss a zero counts only if its width is under a fifth of its energy, and this one's width is more than that energy. The mean ε has no plasmon up to 22 eV.", "Up to 8 eV, the mean ε₂ of the transitions between bands has local peaks of 122 at 0.4 eV and 4.4 at 5.8 eV. It is already over 1 at 0.3 eV, the lowest energy that is looked at, so no onset is given.", "At 633 nm, depending on the polarisation, it reflects 76% across c and 81% along c, a contrast of 5 points.", "Between 0.5 and 5 eV, a small sphere of it in water absorbs with its most prominent peak at 4.43 eV, where its cross-section for each volume is 115 μm² per μm³ and ε is −2.6 + 3.6i for the polarisation that absorbs most. The sphere's plasmon needs ε₁ near −3.5 and a small ε₂.", "From 7.01 eV to 7.61 eV, ε₁ is negative for one polarisation and positive for another, and that is the widest of several such stretches. But to count as hyperbolic it has to be larger in size than ε₂ in both, and no such range is 0.05 eV wide. Within that stretch it comes nearest at 7.25 eV, where ε is −0.19 + 2.8i across c and 0.20 + 2.9i along c."]}, "run_times": {"this_property": ["r²SCAN single point with independent-particle optics (4 atoms, 968 k-points, 484-point k-mesh for the optics, 55 bands, k·p interpolation between the k-points): 38 s on 4 vCPUs (Intel Xeon)."]}}